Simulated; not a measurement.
{"formula": "CsPuHCl6", "space_group": "P1", "property": "electric field gradients and quadrupole couplings", "method": {"name": "r²SCAN+U (U = 1 eV on Pu)", "program": "dft", "known_error": "In our tests on 74 crystals, none a known magnet or with a U, 83 quadrupole couplings lay typically 10% from the measured ones, but small ones can be far off, and in four salts with nearly degenerate d orbitals Fe's Mössbauer splittings were mostly 1.6 to 3 times too large."}, "notes": ["The gradients are for atoms at rest. Vzz is the tensor's principal value of largest size. A coupling is the size of eQVzz/h, for the isotope's tabulated quadrupole moment Q (Stone, IAEA, INDC(NDS)-0833, 2021). A site's number counts its element's sites in the structure's order.", "Spin–orbit coupling is left out, which can move the gradients at and beside Pu. In our tests it moved some heavy elements' by next to nothing, and Bi's in Bi₂Se₃ by over half.", "The gradients are those of the magnetic state, whose order, uneven filling of the orbitals or slight distortion can give a site a gradient or an asymmetry that the structure's symmetry forbids. Where it makes a site's atoms differ, the largest is given. An NQR line leaves out the hyperfine field of that order, which would split it.", "Our tests had no ²H.", "The remaining notes are on the crystal's structure and ground state.", "r²SCAN+U can choose the wrong magnetic order, or give one to a crystal that really has none."], "caution": "Some of these results are doubtful; see the notes after them.", "structure": {"cell": {"a": 6.238, "b": 7.236, "c": 7.494, "alpha": 104.21, "beta": 90.55, "gamma": 112.37}, "sites": [["Cs", "1a", 0, 0, 0], ["Pu", "1a", 0.7733, 0.276, 0.5833], ["H", "1a", 0.3293, 0.5308, 0.5077], ["Cl", "1a", 0.0397, 0.486, 0.889], ["Cl", "1a", 0.1476, 0.5209, 0.4], ["Cl", "1a", 0.4916, 0.035, 0.7489], ["Cl", "1a", 0.5618, 0.1302, 0.2522], ["Cl", "1a", 0.5926, 0.556, 0.6639], ["Cl", "1a", 0.9846, 0.0306, 0.4962]], "relaxed_in": "r²SCAN+U (U = 1 eV on Pu)", "starting_structure": "a calculated one from the Alexandria database"}, "values": {"sites": {"Cs": {"Vzz_1e21_V_per_m2": 2.66, "asymmetry": 0.37, "isotope": "133Cs", "quadrupole_coupling_size_MHz": 0.221, "highest_NQR_line_MHz": 0.047}, "Pu": {"Vzz_1e21_V_per_m2": null}, "H": {"Vzz_1e21_V_per_m2": 1.46, "asymmetry": 0.04, "isotope": "2H", "quadrupole_coupling_size_MHz": 0.101, "highest_NQR_line_MHz": 0.077}, "Cl1": {"Vzz_1e21_V_per_m2": 5.29, "asymmetry": 0.22, "Vzz_axis": "towards a neighbouring Pu", "isotope": "35Cl", "quadrupole_coupling_size_MHz": 10.5, "highest_NQR_line_MHz": 5.27}, "Cl2": {"Vzz_1e21_V_per_m2": 22.5, "asymmetry": 0.37, "Vzz_axis": "towards a neighbouring H", "isotope": "35Cl", "quadrupole_coupling_size_MHz": 44.5, "highest_NQR_line_MHz": 22.7}, "Cl3": {"Vzz_1e21_V_per_m2": 4.39, "asymmetry": 0.22, "Vzz_axis": "towards a neighbouring Pu", "isotope": "35Cl", "quadrupole_coupling_size_MHz": 8.67, "highest_NQR_line_MHz": 4.37}, "Cl4": {"Vzz_1e21_V_per_m2": 5.64, "asymmetry": 0.06, "Vzz_axis": "at 13° to its shortest bond (to Pu)", "isotope": "35Cl", "quadrupole_coupling_size_MHz": 11.1, "highest_NQR_line_MHz": 5.58}, "Cl5": {"Vzz_1e21_V_per_m2": 7.2, "asymmetry": 0.58, "Vzz_axis": "at 31° to the line to its nearest atom, an H", "isotope": "35Cl", "quadrupole_coupling_size_MHz": 14.2, "highest_NQR_line_MHz": 7.5}, "Cl6": {"Vzz_1e21_V_per_m2": 6.06, "asymmetry": 0.35, "Vzz_axis": "towards a neighbouring Pu", "isotope": "35Cl", "quadrupole_coupling_size_MHz": 12.0, "highest_NQR_line_MHz": 6.11}}}, "ground_state": {"method": "r²SCAN+U", "program": "dft", "energy_above_hull_meV_per_atom": 39, "magnetic_order": "ferromagnetic", "kind_of_order_is_decided_in_this_method": false}, "notes_on_the_results": {"notes": ["In 10²¹ V/m², Vzz comes out as −34.1 (asymmetry 0.83) at Pu. That isn't given as a value, since the f shell may be partly filled, and this calculation can't be relied on for which of its orbitals are filled.", "By Löwdin's projections, Cl2's p orbital along the axis of Vzz holds 1.45 electrons, and the two across it 1.90 each on average; Cl5's p orbital along the axis of Vzz holds 1.69 electrons, and the two across it 1.83 each on average; Cl6's p orbital along the axis of Vzz holds 1.71 electrons, and the two across it 1.82 each on average. These counts move charge from anions to cations, so they compare only between sites with like neighbours, and to about 0.03 electron. In our tests such counts followed large changes of a gradient, but not always those of about 10%.", "Where the asymmetry is near 1, Vzz's sign and axis say little.", "The remaining notes are on the crystal's structure and ground state.", "The ground state's moments on plutonium are the spins alone, without the orbital moments that spin–orbit coupling brings. The real moments on plutonium, and their order, may be quite different, or they may vanish.", "The magnetic order is undecided, since the lowest states are too close to rank with confidence.", "The electrons with a U may settle in several states, and this is the lowest that a search found in this cell."]}, "run_times": {"this_property": ["r²SCAN+U single point with electric field gradients (9 atoms, 144 k-points, spin-polarised): 1.7 min on 16 vCPUs (Intel Xeon).", "r²SCAN+U single point (9 atoms, 144 k-points, spin-polarised): 66 s on 16 vCPUs (Intel Xeon).", "Together these used 45 vCPU-minutes."]}}